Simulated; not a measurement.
{"formula": "Hf2Fe5SiB2", "space_group": "P4/mbm", "property": "band gap", "method": {"name": "HSE06, without phonons or spin–orbit coupling", "program": "dft", "known_error": "In our tests HSE06 closed several narrow gaps, of up to 0.3 eV, and an optical one of 0.75 eV. A zero can also be false where the real crystal has a lower symmetry."}, "notes": ["The remaining notes are on the crystal's structure and ground state.", "r²SCAN puts the magnetic metals Cr, Fe and Co too low in energy beside many of their compounds, so one that has been made can seem unstable, most of all where that element is among its competing phases.", "r²SCAN can give a metal moments that are too large, or that the real one lacks, and can choose the wrong order."], "caution": "Some of these results are doubtful; see the notes after them.", "values": {"band_gap_eV": 0.0}, "structure": {"cell": {"a": 8.622, "c": 3.028}, "sites": [["Hf", "4g", 0.1771, 0.6771, 0], ["Fe", "2c", 0, 0.5, 0.5], ["Fe", "8j", 0.0653, 0.2165, 0.5], ["Si", "2a", 0, 0, 0], ["B", "4g", 0.38, 0.88, 0]], "relaxed_in": "r²SCAN", "starting_structure": "a calculated one from the Alexandria database"}, "ground_state": {"method": "r²SCAN", "program": "dft", "energy_above_hull_meV_per_atom": 181, "band_gap_eV": 0.0, "band_gap_with_spin_orbit_eV": 0.0, "magnetic_order": "ferrimagnetic", "kind_of_order_is_decided_in_this_method": false}, "notes_on_the_results": {"notes": ["Neither spin has a gap at the Fermi level in HSE06.", "The moments change markedly in HSE06: one on Fe is 1.47 μB, against 0.62 μB in r²SCAN.", "In a metal a hybrid usually overstates the moments of d electrons, so the larger moment needn't be the right one.", "The remaining notes are on the crystal's structure and ground state.", "The magnetic order is undecided, since the lowest states are too close to rank with confidence.", "In its magnetic order, a distortion strains the crystal by up to 0.9% and shifts atoms by up to 0.04 Å, which is averaged out in the structure that is given."]}, "run_times": {"this_property": ["HSE06 single point with band energies (20 atoms, 108 k-points, bands at 14 k-points, spin-polarised): 1.9 min on 32 vCPUs (AMD EPYC).", "HSE06 single point (20 atoms, 108 k-points, spin-polarised): 2.6 min on 16 vCPUs (Intel Xeon).", "Together these used 1.7 vCPU-hours."]}}